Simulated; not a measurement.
{"material": "amorphous SiO₂/largely crystalline HfO₂ with an oxide layer of 50% Mo and 50% Ti", "family": "dipole layers between amorphous silica and largely crystalline hafnia", "design": {"dopant": "Mo", "codopant": "Ti", "share": 50}, "added_cations_1e14_per_cm2": {"Mo": 3.63, "Ti": 3.63}, "method": "Learned potentials made this structure. NEP89 quenched the two films, and PET-MAD relaxed them, and then, with every mass set to 25 u, melted the middle of the stack at 5000 K, held it at 3200 K for 4.5 ps, cooled it to 1400 K in 9 ps and then to 100 K, and relaxed it. r²SCAN at 500 eV (PAW, Γ point, dipole correction) then relaxed it for up to 12 steps, towards 0.12 eV/Å. Atoms tagged 0 stayed where the potentials put them, and those tagged 2 moved as one body. The undoped stacks' and crystalline oxides' values were calculated beforehand in the DFT code, with the same PAW files. A threshold shift is the vacuum step of a blank, which is the same stack with a layer of HfO₂, less this stack's.", "check_against_measurements": "This method missed its check: for six elements, differences between mean shifts were 0.32 V off, where 0.25 was allowed and predicting no change gives 0.44. That supports a large change's direction, and not its size. The other quantities are unchecked. No measured shift was compared for Mo. Measured with Ti alone, in other stacks: about +0.25 V for 1 nm of its oxide (Maeng et al., Applied Physics Letters 96, 082905, 2010).", "limits": "There is no silicon channel, gate metal or fixed charge, and the layer was put at the interface by hand. The potentials have no explicit long-range electrostatics. PET-MAD's energies favour large dipoles more than r²SCAN's do, so it probably exaggerates differences between layers. The slab's free faces can set its gap. The melt's height is fixed by an assumed volume for each oxide, which the added thickness mostly repeats.", "note": "This is one small glass. Its step scatters from glass to glass by 0.6 to 1.2 V, depending on the layer, so only the mean of many is a prediction. A state's shares are as the DFT code divides it among the atoms, and another division would give other shares.", "zero_of_the_shifts": "The blank only adds HfO₂ to HfO₂, which should shift nothing, yet its vacuum step lies 0.26 ± 0.05 V from that of the stack with no layer, for an unknown cause. So the zero of these shifts is unsure by about that much, and those from the blank were mostly more negative than the measured ones.", "threshold_shift_of_all_cells_V": {"mean": -0.268, "standard_error": 0.067, "cells": 127, "mean_from_the_stack_with_no_layer": -0.002}, "r2SCAN": {"vacuum_step_hafnia_less_silica_eV": -0.548, "slab_gap_eV": 1.59, "highest_filled_state_shares": {"O": 0.95, "Si": 0.0, "Hf": 0.05, "Ti": 0.0, "Mo": 0.0}, "lowest_empty_state_shares": {"O": 0.36, "Si": 0.02, "Hf": 0.01, "Ti": 0.0, "Mo": 0.61}, "threshold_shift_V": -0.977, "largest_force_left_eV_per_angstrom": 0.056, "dopants": {"Mo": {"effective_coordination_number": 4.22, "oxygen_bond_angstrom": 1.808, "share_of_its_oxygens_on_Si": 0.22, "share_of_its_oxygens_on_Hf": 0.39}, "Ti": {"effective_coordination_number": 4.7, "oxygen_bond_angstrom": 1.885, "share_of_its_oxygens_on_Si": 0.22, "share_of_its_oxygens_on_Hf": 0.44}}, "Si_O_Si_bridges": 44, "oxygens_on_one_Si": 8, "O_O_bonds": 0}, "structure_from_the_learned_potentials": {"cell_angstrom": [10.5, 10.5, 30.0], "elements": "O Si Si O O O Si O O O O Si O Si Si O Si Si O O O Si Si O O O O O O O O O Si O O O Si Si O O O Si O O O O Si O Si O Si O O O O Si O O Si Si O O Si Si O O Si O Si O O O Hf O O Hf O O Hf O O O Hf Hf Hf O O Hf O O Hf O O Hf O O O Hf O O O O O O Hf Hf O O O O O O O O O O O Hf Hf O O O O O O Hf Hf O O Hf O O Hf Hf Hf O O O O Hf O Hf Hf Hf O O Ti O O O O O O O Ti O O O O O O O O O Ti Mo Ti Mo Mo Mo O O", "tags": "1101111001111010111110111011011110010100000000110000011001111100100100001221221122211221221112221111111221112112122212211121221222112222211112211111111111111111111111111111", "positions_angstrom": [[1.555, 2.508, 9.652], [1.998, 8.202, 9.49], [0.545, 3.571, 8.975], [0.612, 2.549, 12.046], [10.115, 4.294, 10.154], [8.468, 2.38, 12.316], [4.8, 2.148, 11.667], [4.433, 6.752, 5.388], [5.133, 9.379, 5.884], [7.262, 10.074, 9.999], [4.843, 5.456, 9.63], [8.705, 5.047, 10.551], [10.206, 0.782, 13.645], [8.955, 9.348, 7.025], [2.706, 7.77, 14.187], [5.259, 4.156, 5.444], [8.005, 5.633, 13.661], [5.416, 6.593, 15.06], [5.174, 5.202, 15.872], [5.297, 1.616, 10.24], [7.734, 4.075, 14.196], [8.358, 6.497, 8.278], [2.234, 9.41, 11.488], [5.895, 3.118, 12.388], [3.322, 2.774, 11.582], [4.256, 7.725, 7.825], [8.845, 6.497, 9.811], [8.451, 5.379, 12.121], [6.817, 6.023, 8.202], [4.693, 0.784, 12.6], [6.646, 6.428, 13.982], [4.126, 7.011, 14.146], [6.304, 0.757, 9.316], [9.848, 2.943, 8.001], [9.446, 10.3, 8.239], [9.247, 6.432, 14.369], [4.066, 5.213, 5.822], [1.896, 2.086, 11.188], [5.896, 3.523, 7.854], [5.955, 1.586, 5.929], [10.474, 4.151, 5.711], [6.244, 3.152, 6.308], [1.408, 8.662, 8.062], [2.59, 8.597, 5.821], [10.284, 9.016, 6.099], [8.441, 7.936, 7.598], [7.257, 2.847, 13.251], [9.627, 0.687, 10.826], [6.064, 0.06, 6.542], [7.864, 3.404, 6.122], [1.165, 8.214, 6.528], [2.559, 4.74, 5.374], [1.379, 4.453, 7.878], [7.669, 1.624, 8.964], [2.026, 0.502, 11.49], [1.242, 4.994, 6.326], [0.971, 6.608, 6.357], [2.49, 6.651, 9.394], [9.856, 1.524, 12.243], [8.655, 0.41, 9.538], [2.615, 8.832, 12.952], [7.324, 4.319, 10.001], [9.262, 3.897, 6.786], [3.867, 6.323, 8.615], [3.234, 9.063, 10.212], [5.434, 0.229, 8.042], [4.122, 8.143, 6.227], [1.004, 8.541, 10.773], [6.134, 4.733, 8.916], [9.126, 5.378, 7.428], [7.634, 10.082, 6.385], [3.843, 5.244, 7.421], [3.69, 2.29, 19.285], [5.486, 7.643, 22.809], [5.485, 10.366, 22.615], [0.313, 2.291, 19.294], [8.986, 7.642, 22.807], [7.238, 5.156, 24.57], [0.298, 7.459, 19.174], [3.792, 6.166, 20.962], [8.988, 10.366, 22.616], [0.235, 2.715, 24.62], [8.986, 3.863, 24.197], [9.049, 4.89, 20.504], [7.096, 2.216, 19.276], [3.735, 5.157, 24.57], [8.984, 2.392, 22.807], [2.0, 10.048, 20.437], [3.735, 7.965, 24.622], [7.235, 2.715, 24.626], [8.972, 10.185, 20.495], [0.113, 10.121, 16.613], [9.209, 3.616, 18.7], [8.987, 9.112, 24.199], [0.236, 7.964, 24.622], [0.237, 10.407, 24.573], [3.794, 9.978, 17.477], [2.04, 5.017, 20.457], [0.458, 2.446, 17.005], [7.308, 1.008, 20.96], [7.185, 6.273, 20.984], [7.299, 8.964, 20.732], [8.816, 8.964, 18.515], [0.235, 5.157, 24.57], [1.986, 3.862, 24.197], [7.3, 7.477, 19.346], [3.672, 9.028, 20.553], [5.416, 1.061, 19.175], [7.236, 10.405, 24.573], [3.67, 1.017, 20.969], [6.987, 2.829, 17.254], [8.988, 5.116, 22.613], [1.784, 6.257, 18.964], [1.987, 10.365, 22.615], [5.486, 5.117, 22.614], [5.486, 2.392, 22.81], [9.01, 6.382, 19.095], [5.486, 3.863, 24.197], [7.235, 6.528, 23.097], [0.233, 6.271, 20.977], [0.017, 7.042, 16.793], [0.185, 1.011, 20.922], [1.986, 2.391, 22.808], [8.394, 8.99, 15.694], [3.736, 2.716, 24.623], [3.736, 1.276, 23.098], [5.385, 4.975, 20.501], [7.236, 7.964, 24.624], [1.985, 5.116, 22.614], [1.986, 9.112, 24.198], [1.95, 3.568, 18.798], [5.765, 8.739, 18.791], [0.235, 6.527, 23.096], [5.487, 9.113, 24.199], [0.234, 1.276, 23.097], [1.985, 7.643, 22.806], [3.736, 10.406, 24.574], [1.834, 2.941, 14.88], [7.297, 3.755, 20.554], [8.837, 3.388, 16.76], [0.148, 8.952, 20.613], [7.235, 1.277, 23.099], [3.735, 6.528, 23.096], [5.358, 10.016, 20.526], [8.936, 1.347, 16.067], [2.42, 8.385, 15.644], [6.159, 4.648, 17.328], [7.788, 5.139, 16.795], [3.688, 3.691, 20.709], [5.03, 10.06, 15.186], [1.537, 8.988, 18.542], [6.0, 5.98, 18.721], [2.069, 0.579, 15.632], [6.81, 9.358, 13.146], [0.397, 1.082, 15.402], [5.36, 3.602, 18.893], [3.62, 2.803, 17.017], [0.252, 3.737, 20.706], [5.681, 7.738, 16.179], [1.965, 5.249, 16.304], [1.465, 6.668, 14.062], [6.87, 1.598, 14.246], [10.183, 4.417, 15.528], [6.887, 0.011, 17.192], [5.384, 9.304, 17.1], [0.286, 6.092, 15.393], [2.09, 9.662, 16.891], [8.645, 10.111, 16.916], [5.891, 0.097, 13.806], [2.075, 3.462, 16.511], [1.985, 1.04, 19.008], [8.958, 1.075, 18.912]]}, "structure_after_r2SCAN": {"cell_angstrom": [10.5, 10.5, 30.0], "elements": "O Si Si O O O Si O O O O Si O Si Si O Si Si O O O Si Si O O O O O O O O O Si O O O Si Si O O O Si O O O O Si O Si O Si O O O O Si O O Si Si O O Si Si O O Si O Si O O O Hf O O Hf O O Hf O O O Hf Hf Hf O O Hf O O Hf O O Hf O O O Hf O O O O O O Hf Hf O O O O O O O O O O O Hf Hf O O O O O O Hf Hf O O Hf O O Hf Hf Hf O O O O Hf O Hf Hf Hf O O Ti O O O O O O O Ti O O O O O O O O O Ti Mo Ti Mo Mo Mo O O", "tags": "1101111001111010111110111011011110010100000000110000011001111100100100001221221122211221221112221111111221112112122212211121221222112222211112211111111111111111111111111111", "positions_angstrom": [[1.529, 2.49, 9.66], [1.971, 8.18, 9.49], [0.545, 3.571, 8.975], [0.521, 2.513, 12.039], [10.123, 4.289, 10.144], [8.352, 2.275, 12.164], [4.724, 2.075, 11.628], [4.433, 6.752, 5.388], [5.133, 9.379, 5.884], [7.228, 10.136, 10.014], [4.845, 5.46, 9.627], [8.696, 5.002, 10.528], [10.023, 0.636, 13.5], [8.955, 9.348, 7.025], [2.584, 7.566, 14.072], [5.259, 4.156, 5.444], [7.919, 5.398, 13.619], [5.252, 6.351, 14.86], [4.94, 4.953, 15.634], [5.268, 1.707, 10.164], [7.729, 3.811, 14.164], [8.358, 6.497, 8.278], [2.145, 9.364, 11.494], [5.794, 3.025, 12.405], [3.247, 2.703, 11.61], [4.256, 7.725, 7.825], [8.823, 6.472, 9.82], [8.438, 5.213, 12.105], [6.817, 6.023, 8.202], [4.651, 0.617, 12.388], [6.515, 6.128, 13.831], [3.992, 6.795, 13.919], [6.284, 0.806, 9.297], [9.848, 2.943, 8.001], [9.446, 10.3, 8.239], [9.13, 6.187, 14.36], [4.066, 5.213, 5.822], [1.815, 2.04, 11.201], [5.896, 3.523, 7.854], [5.955, 1.586, 5.929], [10.474, 4.151, 5.711], [6.244, 3.152, 6.308], [1.408, 8.662, 8.062], [2.59, 8.597, 5.821], [10.284, 9.016, 6.099], [8.441, 7.936, 7.598], [7.17, 2.633, 13.179], [9.644, 0.68, 10.715], [6.064, 0.06, 6.542], [7.864, 3.404, 6.122], [1.165, 8.214, 6.528], [2.559, 4.74, 5.374], [1.379, 4.453, 7.878], [7.653, 1.636, 8.887], [1.926, 0.454, 11.505], [1.242, 4.994, 6.326], [0.971, 6.608, 6.357], [2.481, 6.638, 9.38], [9.77, 1.466, 12.154], [8.622, 0.426, 9.491], [2.503, 8.738, 12.937], [7.318, 4.285, 9.974], [9.262, 3.897, 6.786], [3.867, 6.323, 8.615], [3.181, 9.046, 10.237], [5.434, 0.229, 8.042], [4.122, 8.143, 6.227], [0.94, 8.5, 10.739], [6.134, 4.733, 8.916], [9.126, 5.378, 7.428], [7.634, 10.082, 6.385], [3.843, 5.244, 7.421], [3.453, 1.936, 19.012], [5.197, 7.328, 22.563], [5.196, 10.051, 22.37], [-0.012, 1.961, 19.066], [8.696, 7.327, 22.562], [6.948, 4.841, 24.325], [0.008, 7.195, 18.959], [3.497, 5.852, 20.716], [8.699, 10.05, 22.37], [-0.054, 2.4, 24.375], [8.697, 3.548, 23.952], [8.756, 4.599, 20.267], [6.844, 1.949, 19.054], [3.446, 4.842, 24.325], [8.695, 2.076, 22.562], [1.745, 9.748, 20.221], [3.446, 7.65, 24.377], [6.946, 2.4, 24.38], [8.688, 9.859, 20.255], [-0.052, 9.985, 16.661], [8.816, 3.269, 18.529], [8.698, 8.797, 23.953], [-0.053, 7.649, 24.376], [-0.052, 10.092, 24.327], [3.564, 9.87, 17.28], [1.748, 4.748, 20.219], [0.141, 2.155, 16.885], [7.028, 0.705, 20.706], [6.902, 5.98, 20.72], [7.012, 8.65, 20.484], [8.576, 8.65, 18.308], [-0.054, 4.842, 24.325], [1.697, 3.547, 23.951], [7.026, 7.182, 19.076], [3.415, 8.727, 20.37], [5.176, 0.763, 18.914], [6.946, 10.09, 24.327], [3.422, 0.714, 20.705], [6.705, 2.55, 16.985], [8.698, 4.801, 22.367], [1.469, 5.954, 18.71], [1.698, 10.05, 22.37], [5.197, 4.802, 22.369], [5.197, 2.076, 22.564], [8.738, 6.074, 18.847], [5.197, 3.548, 23.952], [6.946, 6.212, 22.851], [-0.06, 5.976, 20.735], [-0.048, 7.002, 16.644], [-0.116, 0.703, 20.681], [1.697, 2.076, 22.562], [8.409, 8.784, 15.421], [3.447, 2.4, 24.378], [3.446, 0.961, 22.853], [5.096, 4.678, 20.25], [6.947, 7.649, 24.379], [1.696, 4.801, 22.368], [1.697, 8.797, 23.952], [1.617, 3.327, 18.437], [5.459, 8.443, 18.55], [-0.054, 6.212, 22.85], [5.198, 8.798, 23.953], [-0.055, 0.961, 22.852], [1.696, 7.328, 22.56], [3.447, 10.091, 24.328], [1.319, 2.564, 14.868], [6.984, 3.464, 20.358], [8.563, 3.125, 16.551], [-0.118, 8.662, 20.405], [6.946, 0.962, 22.853], [3.446, 6.212, 22.851], [5.096, 9.714, 20.287], [8.695, 1.086, 15.84], [2.39, 8.043, 15.6], [5.882, 4.365, 17.102], [7.512, 4.882, 16.622], [3.351, 3.379, 20.377], [4.743, 9.829, 14.95], [1.384, 8.668, 18.393], [5.694, 5.694, 18.489], [1.808, 0.095, 15.262], [6.58, 9.037, 13.025], [0.268, 0.914, 15.233], [5.097, 3.296, 18.652], [3.306, 2.517, 16.738], [-0.014, 3.448, 20.423], [5.557, 7.509, 15.953], [1.922, 5.043, 16.003], [1.299, 6.53, 13.89], [6.795, 1.309, 14.055], [10.076, 4.336, 15.744], [6.692, -0.373, 16.9], [5.145, 9.072, 16.879], [0.212, 5.955, 15.317], [1.898, 9.388, 16.749], [8.522, 9.881, 16.686], [5.739, -0.159, 13.653], [1.77, 3.293, 16.452], [1.706, 0.784, 18.794], [8.673, 0.756, 18.672]]}, "run_times": ["melt and quench of 2 cells with the learned potential PET-MAD, 64 runs (172 atoms): 2,129 to 6,232 s each on 4 vCPUs (AMD EPYC, Intel Xeon).", "r²SCAN relaxation, 128 runs (172 atoms): 163 to 1,168 s each on 16 vCPUs (AMD EPYC, Intel Xeon).", "HSE06 single point, 4 runs (172 atoms): 788 to 1,011 s each on 16 vCPUs (AMD EPYC)."]}